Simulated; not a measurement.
{"formula": "Sr6YMn(BO3)6", "space_group": "P-1", "property": "lattice thermal conductivity", "of": {"temperature_K": 600}, "method": {"name": "the phonons' Boltzmann equation with three-phonon, four-phonon and isotope scattering but none by spins, and wave-like tunnelling between branches, on forces from r²SCAN+U", "program": "The DFT code, phono3py 4.13 and FourPhonon 1.3, with our own scripts for the force constants", "known_error": "In our test of r²SCAN near 300 K on 7 crystals with such strongly damped phonons, it was typically a factor of 1.4 from the measured value, and mostly too low. None of those was a metal or a magnet, or held hydrogen."}, "notes": ["The crystal is taken as perfectly ordered, and any mixing of its elements on one kind of site, as in a solid solution, would usually lower the conductivity, and greatly if their masses differ widely.", "The conductivity is a mean over directions, for the perfect lattice as it is at 0 K, whether or not that survives to this temperature.", "The force constants were fitted to the forces in 142 randomly displaced supercells, with Born charges found by perturbation theory with PBEsol+U, on the crystal as relaxed in that, with a U of 3.9 eV on Mn.", "The forces are those of the ferromagnetic state that was calculated, at 0 K. Heat that the spins carry is left out, and so is their scattering of phonons. That scattering would lower the lattice's part, above all where the spins are disordered. In our test at 300 K, MnF₂, MnO and MnTe, and NiO and Fe₂O₃ with a U, came out at 0.7 to 1.4 times their measured conductivities, but Cr₂O₃ at 3.4 times.", "The strongest bonds set the cubic forces' share, which says little of a loosely held atom.", "The carriers' medians are weighted by the heat that each mode carries, and that of the free path needn't be the product of the other two. These medians follow whichever modes still carry the heat, so more scattering can raise them.", "Branches are counted from the lowest at each wavevector.", "The phonons' mesh has 125 wavevectors, and a listed mode's share of the heat is that of all its equivalent wavevectors together. The modes nearest Γ also stand for the longer waves that the mesh misses, so their shares, and those of the lowest frequencies, depend on the mesh.", "Tunnelling between branches is in the conductivity, and is left out of the shares of the heat and of the medians.", "The grains' walls are taken to scatter every phonon. The values by axis within one grain have the bulk crystal's tunnelling.", "An element's sites are numbered in the order in which the structure lists them.", "The heat capacity and the diffusivity too are the vibrations' alone.", "Wavevectors q are in the reciprocal axes of the conventional cell.", "The remaining notes are on the crystal's structure and ground state.", "In our tests on oxides, the gap in r²SCAN with a U missed measured ones by 0.5 eV on average, and was about as often too wide as too narrow.", "r²SCAN+U can choose the wrong magnetic order, or give one to a crystal that really has none.", "With a U, an order of the d orbitals can distort a crystal far more than it really does."], "caution": "Some of these results are doubtful; see the notes after them.", "values": {"conductivity_W_per_m_K": 1.2, "conductivity_by_axis_W_per_m_K": {"a": 1.2, "b": 1.2, "c": 1.1}, "principal_conductivities_W_per_m_K": [1.1, 1.2, 1.4], "isotopically_pure_conductivity_W_per_m_K": 1.3, "conductivity_in_100_nm_grains_W_per_m_K": 1.2, "conductivity_by_axis_within_one_100_nm_grain_W_per_m_K": {"a": 1.2, "b": 1.2, "c": 1.1}, "frequency_below_which_heat_is_carried_in_100_nm_grains_cm-1": {"50%": 57, "90%": 203}, "percent_of_heat_by_the_lowest_three_branches_in_100_nm_grains": 77, "lattice_thermal_diffusivity_mm2_per_s": 0.43, "isochoric_heat_capacity_MJ_per_m3_K": 2.91, "heat_carriers": {"median_free_path_nm": 11, "median_speed_km_per_s": 2.9, "median_lifetime_ps": 2.3, "percent_of_heat_capacity_that_carries_half_the_heat": 0.44}, "frequency_below_which_heat_is_carried_cm-1": {"50%": 57, "90%": 176}, "percent_of_heat_by_frequency_cm-1": {"0 to 50": 41, "50 to 100": 41, "100 to 150": 7, "150 to 200": 3, "200 to 250": 2, "250 to 300": 2, "300 to 350": 1, "over 350": 4}, "percent_of_heat_by_branch": {"1": 33, "2": 29, "3": 17, "4": 1, "5": 1, "6": 0, "7 to 96": 19}, "modes_that_carry_the_most_heat": [{"branch": 2, "at": "q = (0, 0, 1/5)", "equivalent_wavevectors": 2, "frequency_cm-1": 33, "speed_km_per_s": 3.4, "lifetime_ps": 6.8, "percent_of_heat": 3.2}, {"branch": 1, "at": "q = (0, 1/5, −1/5)", "equivalent_wavevectors": 2, "frequency_cm-1": 34, "speed_km_per_s": 3.1, "lifetime_ps": 7.2, "percent_of_heat": 3.1}, {"branch": 1, "at": "q = (1/5, −1/5, 0)", "equivalent_wavevectors": 2, "frequency_cm-1": 34, "speed_km_per_s": 3.1, "lifetime_ps": 7.0, "percent_of_heat": 2.9}, {"branch": 3, "at": "q = (0, 0, 1/5)", "equivalent_wavevectors": 2, "frequency_cm-1": 55, "speed_km_per_s": 5.4, "lifetime_ps": 2.3, "percent_of_heat": 2.8}, {"branch": 2, "at": "q = (1/5, 0, 0)", "equivalent_wavevectors": 2, "frequency_cm-1": 33, "speed_km_per_s": 3.3, "lifetime_ps": 6.2, "percent_of_heat": 2.8}, {"branch": 1, "at": "q = (1/5, 0, 0)", "equivalent_wavevectors": 2, "frequency_cm-1": 32, "speed_km_per_s": 3.4, "lifetime_ps": 5.7, "percent_of_heat": 2.8}, {"branch": 1, "at": "q = (0, 1/5, 0)", "equivalent_wavevectors": 2, "frequency_cm-1": 31, "speed_km_per_s": 3.2, "lifetime_ps": 6.2, "percent_of_heat": 2.8}, {"branch": 2, "at": "q = (0, 1/5, 0)", "equivalent_wavevectors": 2, "frequency_cm-1": 34, "speed_km_per_s": 3.4, "lifetime_ps": 5.8, "percent_of_heat": 2.7}], "heat_capacity_weighted_anharmonic_linewidth_percent_of_frequency": 5.9, "cubic_forces_at_classical_thermal_displacements_percent_of_harmonic": 20, "four_phonon_percent_of_heat_carrying_phonons_scattering": 15, "tunnelling_percent_of_conductivity": 43}, "structure": {"cell": {"a": 7.629, "b": 7.636, "c": 7.786, "alpha": 104.65, "beta": 105.67, "gamma": 105.36}, "sites": [["Sr", "2i", 0.1648, 0.2639, 0.6536], ["Sr", "2i", 0.2703, 0.6494, 0.1625], ["Sr", "2i", 0.3487, 0.8311, 0.7356], ["Y", "1a", 0, 0, 0], ["Mn", "1h", 0.5, 0.5, 0.5], ["B", "2i", 0.0518, 0.3743, 0.2978], ["B", "2i", 0.2968, 0.0498, 0.3782], ["B", "2i", 0.3793, 0.2985, 0.0398], ["O", "2i", 0.008, 0.819, 0.7219], ["O", "2i", 0.0679, 0.5523, 0.8009], ["O", "2i", 0.183, 0.2779, 0.985], ["O", "2i", 0.2015, 0.9302, 0.4528], ["O", "2i", 0.2345, 0.5003, 0.4315], ["O", "2i", 0.2786, 0.9899, 0.1892], ["O", "2i", 0.4284, 0.2346, 0.4993], ["O", "2i", 0.442, 0.1862, 0.9215], ["O", "2i", 0.4926, 0.5627, 0.7892]], "relaxed_in": "r²SCAN+U (U = 1.7 eV on Mn)", "starting_structure": "a calculated one from the Materials Cloud three-dimensional crystals database, as copied in the data set Massive Atomic Diversity"}, "ground_state": {"method": "r²SCAN+U", "program": "dft", "energy_above_hull_meV_per_atom": 0, "magnetic_order": "ferromagnetic", "kind_of_order_is_decided_in_this_method": false}, "notes_on_the_results": {"notes": ["The direction of the lowest principal value lies 17° from c.", "The conductivity would be 11% higher without four-phonon scattering, and unchanged in the relaxation-time approximation.", "Our own correction for the longest sound waves, which phono3py's mesh samples poorly, gives 13% of the conductivity.", "Tunnelling isn't calculated again for the mean values without four-phonon scattering, with one isotope of each element and in grains, but is held at 0.54 W/(m K).", "By the fitted force constants, the lowest optical mode at Γ is 92 cm⁻¹, with 85% of its kinetic energy on Sr (52% on Sr2 and 23% on Sr3) and 13% on O; and the lowest mode of the waves that double the cell, at q = (0, 1/2, 0), is 65 cm⁻¹, with 71% of its kinetic energy on Sr (36% on Sr2 and 21% on Sr1) and 19% on O.", "At 600 K its phonons are strongly damped. Heat then also shifts their frequencies, which is left out, and can change the value by a third or more.", "A separate calculation of its harmonic spectrum, by frozen waves, found no imaginary mode at its own wavevectors.", "The remaining notes are on the crystal's structure and ground state.", "The crystal's relaxation began in space group R-3 with 32 atoms in the primitive cell, and didn't keep that symmetry.", "The magnetic order is undecided, since the lowest states are too close to rank with confidence. The spins lie 7.6 Å or more apart and hardly couple, so they would be paramagnetic at all but the lowest temperatures.", "The gap depends on the order: in r²SCAN+U and on the same k-points, another state, with opposed spins and no net moment, has a gap that is 0.07 eV wider."]}, "run_times": {"this_property": ["Drawing of randomly displaced supercells: 7 s on 4 vCPUs (Intel Xeon).", "r²SCAN+U single point, 146 runs (spin-polarised): from 31 s (128 atoms, 4 k-points) to 3.8 min (160 atoms, 12 k-points) on 16 vCPUs (AMD EPYC), summing to 3.5 h.", "PBEsol+U single point, 2 runs (32 atoms, 3×3×3 k-mesh, spin-polarised): 10 to 11 s each on 16 vCPUs (AMD EPYC).", "PBEsol+U search for the lowest filling of the orbitals (32 atoms, 8 k-points, spin-polarised, light settings): 14 s on 4 vCPUs (AMD EPYC).", "PBEsol+U relaxation, 2 runs (32 atoms, spin-polarised): 29 s (3×3×3 k-mesh, 9 steps) and 40 s (120 k-points, 2 steps) on 16 vCPUs (AMD EPYC).", "PBEsol+U single point with band energies, 3 runs (32 atoms, 120 k-points, spin-polarised): from 34 s (bands at 30 k-points) to 74 s (bands at 125 k-points) on 16 vCPUs (AMD EPYC), summing to 2.6 min.", "PBEsol+U DFPT permittivity and Born charges with their ground state (32 atoms, 4×4×4 k-mesh, 4×4×4 k-mesh for the field's response in a reduced basis, spin-polarised): 8.9 min on 16 vCPUs (AMD EPYC).", "phono3py and FourPhonon, phonon Boltzmann transport with three-phonon scattering and randomly sampled four-phonon processes, after a fit of force constants to given forces (32 atoms, 125 three-phonon q-points): 37 min on 32 vCPUs (AMD EPYC).", "Together these used 80 vCPU-hours."]}}